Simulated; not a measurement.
{"property": "XPS core-level shifts at a defect", "host": "rock-salt MgO", "formula": "MgO", "space_group": "Fm-3m", "defect": "B on a site of Mg next to a vacancy of O", "symbol": "B_Mg–v_O(+3)", "charge": 3, "series": ["Core-level shifts of B in rock-salt MgO", "Core-level shifts of the host's atoms around a guest on a site of Mg next to a vacancy of O in rock-salt MgO"], "method": "Every value is calculated by DFT, and not measured, in the plane-wave PAW program VASP 6.6.1. The cell has 160 sites, on a lattice from r²SCAN in our DFT code, with one mean-value k-point, a cutoff of 410 eV and the PAW files B_GW, Mg_GW and O. The start is the lowest state of this charge in an earlier search of many sites, shapes and spins, in r²SCAN and HSE06. Its relaxation is in the meta-GGA r²SCAN, as a closed shell. That state's bonds, charges and core levels are used to choose at most three atoms, within 5.5 Å of the defect. On that structure, r²SCAN, the screened hybrid HSE06 and the GGA PBEsol give each one's binding energy as the difference of two total energies (ΔSCF), without and with a whole core hole. Its electron leaves the cell, the valence electrons relax, and the atoms and the other core electrons are held. The hole has no spin, and there is no spin–orbit coupling. Such an energy holds a constant of the PAW file, so only its shift is given, from a reference in the same supercell. Our own code aligns each cell with the perfect one by its far atoms' core levels, and takes out the potential of a charged defect's images, as Kumagai and Oba's point charges (Phys. Rev. B 89, 195205) in the crystal's calculated static permittivity. Bader charges are from critic2, with the smooth valence density summed in the whole density's basins, so they can differ from all-electron ones. The warm-ups start from neutral atoms' density, which in a charged cell draws a harmless warning from VASP's mixer (BRMIX).", "definitions": "A positive shift is to a higher binding energy. It's that between two peaks of one sample, with one Fermi level, in the limit of few defects. A defect that moves the Fermi level also moves all the peaks together, which isn't counted. A charged defect's own potential is counted, with no screening by free carriers or by a nearby defect of the other sign. The initial-state part is from the Kohn–Sham core level in the ground state, and the screening part is the rest, which is negative where the electrons screen the hole better than at the reference. The final state is the one that an SCF with a closed shell reached, and there are no satellites, widths or intensities. Few atoms lie beside a dilute defect, so a shift doesn't show that its peak could be seen. A small v is a vacancy.", "lab_check": "This method missed its lab check, whose mark was a mean miss of 25%. On 36 shifts of a host's atom with one or two known bonds changed, r²SCAN's mean miss was 0.63 eV, or 56% of the measured shifts' mean size (59% in HSE06 and 52% in PBEsol). Of the 34 that were measured at 0.3 eV or more, it gave 33 the right sign and 1 almost no shift, but it gave the smaller shift of Si–H in silicon the wrong sign. All are lines of O, C, Si, Ge or As, so no metal's line was checked, and none was measured at a lone defect in a bulk crystal. They are of the same bond at a surface, at an interface or in a film, where its strain, screening and charge differ. Our shift was too large in 13 of the 14 where our defect was charged (mostly O–H), and too small in 15 of the 22 where it was neutral. On 6 shifts between two forms of a guest, mostly in heavily doped or implanted samples, r²SCAN's mean miss was 2.55 eV (89%), with every sign right. Most of that miss is from two shifts in SiO₂ between forms of opposite charge, which it made about 2.5 times too large.", "known_error": "In our tests in r²SCAN, a cell about twice as large moved 35 shifts at 16 charged defects by a mean 0.02 eV (1.5% of their mean size) and at most 0.08, and 12 shifts at 6 neutral ones by a mean 0.04 eV (6%) and at most 0.15, at a deep defect in silicon. A cutoff of 600 eV with harder PAW files for the light elements moved 20 shifts by a mean 0.01 eV (0.7%). Like atoms' core levels in the perfect cells differ by up to 0.04 eV, and mostly by under 0.01, so a shift of under 0.1 eV means little. Searching 61 defects again, with three times the random moves, found a lower state at 7 of their 183 stable charges (4%).", "notes": ["In our test on one pair of gas molecules, the frozen core of this PAW file for B made the B 1s shift 7% larger than all-electron ΔSCF's in PySCF.", "In our test on one pair of gas molecules, the frozen core of this PAW file for Mg made the Mg 2p shift 13% larger than all-electron ΔSCF's in PySCF."], "lines": [{"line": "B 1s", "atom": "B1", "which": "the defect's own B", "neighbours_in_r²SCAN": "3 O at 1.40 to 1.41 Å and 3 Mg at 2.45 to 2.46 Å", "Bader_charge_in_r²SCAN_e": 2.33, "against": "the line of B_Mg(+1) in the same crystal", "shift_eV": {"r²SCAN": 0.63, "HSE06": 0.62, "PBEsol": 0.62}, "agreement_between_methods": "The three methods agree on the sign. They span 0.01 eV, or 2% of their mean size.", "parts_in_r²SCAN_eV": {"initial_state": 0.62, "screening": 0.01}, "alignment_and_images_included_in_r²SCAN_eV": 0.66, "reference_sites_in_r²SCAN": [{"neighbours": "3 O at 1.41 Å and 3 Mg at 2.44 Å", "Bader_charge_e": 2.34}]}, {"line": "O 1s", "atom": "O4", "which": "the O whose bonds the defect changes most, or one of several such, which is on or near a site of its own, 1.4 Å from the nearest part of the defect", "neighbours_in_r²SCAN": "1 B at 1.41 Å and 4 Mg at 2.18 to 2.26 Å", "Bader_charge_in_r²SCAN_e": -1.67, "against": "the line of O in the perfect crystal", "shift_eV": {"r²SCAN": 3.15, "HSE06": 3.17, "PBEsol": 2.99}, "agreement_between_methods": "The three methods agree on the sign. They span 0.18 eV, or 6% of their mean size.", "parts_in_r²SCAN_eV": {"initial_state": 3.05, "screening": 0.1}, "alignment_and_images_included_in_r²SCAN_eV": 0.99, "reference_sites_in_r²SCAN": [{"neighbours": "6 Mg at 2.10 Å", "Bader_charge_e": -1.67}]}, {"line": "Mg 2p", "atom": "Mg5", "which": "the Mg whose bonds the defect changes most, or one of several such, which is on or near a site of its own, 2.3 Å from the nearest part of the defect", "neighbours_in_r²SCAN": "5 O at 1.96 to 2.18 Å", "Bader_charge_in_r²SCAN_e": 1.65, "against": "the line of Mg in the perfect crystal", "shift_eV": {"r²SCAN": 1.67, "HSE06": 1.7, "PBEsol": 1.63}, "agreement_between_methods": "The three methods agree on the sign. They span 0.07 eV, or 4% of their mean size.", "parts_in_r²SCAN_eV": {"initial_state": 1.67, "screening": 0.0}, "alignment_and_images_included_in_r²SCAN_eV": 0.97, "reference_sites_in_r²SCAN": [{"neighbours": "6 O at 2.10 Å", "Bader_charge_e": 1.67}]}], "structure_in_r²SCAN": {"shape": "One B lies 0.88 Å from a 6-fold site of Mg, with 3 O at 1.40 to 1.41 Å and 3 Mg at 2.45 to 2.46 Å. A 6-fold site of O is empty, 2.70 Å from the B.", "largest_force_eV_per_Å": 0.03, "triplet_above_the_closed_shell_at_this_structure_and_k_point_eV": 3.65, "nearest_and_most_shifted_atoms": {"columns": "atom, x, y and z (Å from the defect's middle), Bader charge (e), and initial-state shift (eV; B 1s, Mg 2p and O 1s) from its own site in the perfect crystal, or for one of the defect's own atoms from its reference", "rows": ["B1 0.256 0.259 1.300 +2.33 +0.62", "O2 -0.167 -0.167 2.561 -1.66 +2.87", "O3 -0.203 1.486 0.793 -1.67 +3.05", "O4 1.481 -0.206 0.791 -1.67 +3.05", "Mg5 2.003 -0.254 -1.324 +1.65 +1.67", "Mg6 -0.249 2.009 -1.329 +1.65 +1.66", "Mg7 -2.551 -0.272 -1.250 +1.65 +1.11", "Mg8 -0.259 -0.267 -3.597 +1.65 +1.25", "Mg9 -0.266 -2.562 -1.251 +1.65 +1.10", "Mg10 1.949 1.953 0.784 +1.66 +1.42", "Mg11 1.939 -0.282 3.001 +1.66 +1.38", "Mg12 -0.276 1.945 3.009 +1.66 +1.36", "O13 1.824 1.827 2.865 -1.66 +1.20", "O14 -2.482 -0.266 0.763 -1.63 +0.42", "O15 -0.260 -2.496 0.765 -1.63 +0.41", "O16 -2.271 1.788 -1.272 -1.66 +1.32", "O17 1.786 1.788 -1.268 -1.66 +1.49"]}, "references": {"B_Mg(+1)": "One B lies 0.91 Å from a 6-fold site of Mg, with 3 O at 1.41 Å and 3 Mg at 2.44 Å."}, "primitive_cell_Å": ["2.1019 -2.1019 0.0000", "-2.1019 0.0000 -2.1019", "2.1019 2.1019 0.0000"], "supercell_matrix": [[1, 4, 5], [-1, -2, 3], [3, -2, -1]], "nearest_image_Å": 12.6}, "run_times": ["r²SCAN relaxation in VASP, with core levels and a triplet's single point, 2 runs (159 to 160 atoms): 493 to 546 s each on 16 vCPUs (AMD EPYC).", "r²SCAN relaxation of the perfect cell in VASP, with core levels and Bader charges (160 atoms): 262 s on 16 vCPUs (AMD EPYC).", "r²SCAN single point in VASP, and its Bader charges in critic2, 3 runs (159 to 160 atoms): 145 to 300 s each on 16 vCPUs (AMD EPYC, Intel Xeon).", "r²SCAN single points without a core hole and with each, in VASP, from a semilocal warm-up, 4 runs (159 to 160 atoms): 244 to 1,454 s each on 16 vCPUs (AMD EPYC).", "HSE06 single point without a core hole, in VASP, from a semilocal warm-up, 3 runs (159 to 160 atoms): 462 to 763 s each on 16 vCPUs (AMD EPYC).", "HSE06 single point with a core hole, in VASP, from a semilocal warm-up, 6 runs (159 to 160 atoms): 473 to 730 s each on 16 vCPUs (AMD EPYC, Intel Xeon).", "PBEsol single points without a core hole and with each, in VASP, from a semilocal warm-up, 4 runs (159 to 160 atoms): 109 to 267 s each on 16 vCPUs (AMD EPYC, Intel Xeon).", "PBEsol single point without a core hole, in VASP, from a semilocal warm-up (160 atoms): 59 s on 16 vCPUs (AMD EPYC)."]}